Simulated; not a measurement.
{"formula": "Sm2Ti2O5S2", "space_group": "I4/mmm", "property": "an insulator's quasiparticle gap, as photoemission measures it", "method": {"name": "G₀W₀, starting from the crystal as relaxed in r²SCAN", "program": "dft", "settings": {"start": "HSE06"}, "as_run": ["G₀W₀ from HSE06, by the DFT code, on the structure that r²SCAN relaxed in the DFT code, with the screening's full dependence on frequency and without spin–orbit coupling or phonons."], "by_quantity": ["band gap, least direct gap: G₀W₀ from HSE06"], "in_general": "One step of many-body perturbation theory corrects a starting functional's band edges for screened exchange and correlation. Excitons, phonons and spin–orbit coupling, which usually lower absorption edges, are left out. Started from r²SCAN it averaged 0.1 eV above 24 simple solids' measured gaps, and started from HSE06 0.3, scattering by 0.2. Those tests extrapolated the basis, where this calculation takes the DFT code's correction for it, and their errors needn't hold where compact d or f levels form a band edge. The DFT code calculates the quasiparticle levels. Our own scripts extrapolate them in k-points, apply the DFT code's correction for the incomplete basis, interpolate the corrections onto the crystal's denser bands, and for heavy atoms may estimate spin–orbit coupling from its effect in r²SCAN.", "caveats": ["Our PAW files hold the 4f electrons of Sm in the core, as those of a trivalent ion, so its 4f moments and levels are left out unless a method treats that shell by name."]}, "notes": ["G₀W₀ from HSE06, by the DFT code, on the structure that r²SCAN relaxed in the DFT code, with the screening's full dependence on frequency and without spin–orbit coupling or phonons."], "caution": "Some of these results are doubtful; see the notes after them.", "values": {"band_gap_by_G₀W₀_from_HSE06_in_eV": 2.5, "least_direct_gap_by_G₀W₀_from_HSE06_in_eV": 2.5, "excess_of_the_least_direct_gap_over_the_band_gap_by_G₀W₀_from_HSE06_in_eV": 0}, "structure": {"cell": {"a": 3.816, "c": 23.136}, "sites": [["Sm", "4e", 0, 0, 0.3344], ["Ti", "4e", 0, 0, 0.0776], ["O", "2a", 0, 0, 0], ["O", "8g", 0, 0.5, 0.0972], ["S", "4e", 0, 0, 0.2038]], "relaxed_in": "r²SCAN", "starting_structure": "a measured one from the Crystallography Open Database"}, "notes_on_the_results": {"notes": ["Band gap by G₀W₀: 2.50 eV, direct, at Γ. Other k-points, in another valley or along a flat band, lie so near an edge in energy that whether the gap is direct is too close to tell. Taken at face value, the valence band is about as high at the zone-boundary point k = (0, 0, 1) as at Γ, and the conduction band is about as high at the zone-boundary point k = (0, 0, 1) as at Γ. Here k is in the reciprocal axes of the conventional cell.", "In HSE06, G₀W₀'s two edge states lie 1.97 eV apart. With bare exact exchange in place of HSE06's exchange and correlation they would lie 11.1 eV apart, so screening takes back 8.6 eV. The quasiparticles' weights Z are 0.80 at the top and 0.77 at the bottom.", "Convergence: 147 k-points, with the screening and the empty bands cut off at 100 eV, give an unconverged 2.87 eV between the final edge states. Extrapolating the mesh, from 72 and 147 points, changes that by 0.00 eV. The DFT code's own correction for the incomplete basis, taken from two further runs on that finer mesh, one without it and one with it and with the program's own choice of bands and screening cutoff, changes those states' separation by −0.37 eV. The numerical error is about ±0.25 eV, mostly from the basis. That error's share from the basis isn't measured for this crystal, but is taken as 40% of the correction, and at least 0.25 eV.", "The compact d levels of Ti converge very slowly with the basis in GW, so where they form a band edge, the gap rests on the DFT code's correction for that basis, and may be off by a few tenths of an eV. But its accuracy isn't established for Ti, where the error may be larger. The 4f electrons of Sm are held in the core, so this is the gap between the other bands, and any 4f level inside it is missed."], "on_the_method": {"caveats": ["The compact d levels of Ti converge very slowly with the basis in GW, so where they form a band edge, the gap rests on the DFT code's correction for that basis, and may be off by a few tenths of an eV. But its accuracy isn't established for Ti, where the error may be larger.", "The numerical error is about ±0.25 eV, mostly from the basis. That error's share from the basis isn't measured for this crystal, but is taken as 40% of the correction, and at least 0.25 eV."], "uncertainty_of_the_calculation": {"band gap": "0.25 eV"}}}, "run_times": {"this_calculation": ["G₀W₀@HSE06 quasiparticle energies with their ground state (11 atoms, 72 k-points, 426 bands, 100 eV screening cutoff): 3.7 min on 16 vCPUs (AMD EPYC).", "G₀W₀@HSE06 quasiparticle energies with their ground state (11 atoms, 147 k-points, 426 bands, 100 eV screening cutoff): 17 min on 60 vCPUs (AMD EPYC).", "G₀W₀@HSE06 quasiparticle energies without the basis correction, with their ground state (11 atoms, 147 k-points, 426 bands, 100 eV screening cutoff): 89 s on 16 vCPUs (Intel Xeon).", "G₀W₀@HSE06 quasiparticle energies with the basis correction, with their ground state (11 atoms, 147 k-points, 270 bands, 100 eV screening cutoff): 84 s on 16 vCPUs (Intel Xeon).", "r²SCAN single point with band energies (11 atoms, 49 k-points, bands at 29 k-points): 7 s on 4 vCPUs (Intel Xeon).", "Together these used 19 vCPU-hours."]}}